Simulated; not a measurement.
{"formula": "Rb3TaH8", "space_group": "C2/c", "property": "refractive index and optical absorption", "method": {"name": "r²SCAN by independent particles, moved to HSE06's gap, without excitons, local fields, phonons or spin–orbit coupling", "program": "dft", "known_error": "In our tests on 54 crystals with direct gaps over 1.2 eV, it missed the refractive index measured below the gap by 3% on average, while Abbe numbers were about a quarter too high, and absorption near the edge was often only half the measured."}, "notes": ["The onsets share the error of HSE06's gap. In our tests on 150 semiconductors to which it gave 1 to 4 eV, HSE06 missed the measured gap by 0.3 eV on average, and was up to about 1 eV too narrow in ionic ones.", "Coordinates of k are in the reciprocal axes of the conventional cell.", "The remaining notes are on the crystal's structure and ground state.", "The gap in r²SCAN is typically 20 to 30% too narrow, by our tests."], "structure": {"cell": {"a": 11.027, "b": 6.656, "c": 10.811, "beta": 104.99}, "sites": [["Rb", "4c", 0.25, 0.25, 0], ["Rb", "8f", 0.1243, 0.2438, 0.6233], ["Ta", "4e", 0, 0.2599, 0.25], ["H", "8f", 0.0605, 0.4539, 0.3777], ["H", "8f", 0.0429, 0.1526, 0.1114], ["H", "8f", 0.1238, 0.0691, 0.3273], ["H", "8f", 0.1435, 0.3691, 0.2245]], "relaxed_in": "r²SCAN", "starting_structure": "a guess, made by putting other elements into another crystal's structure, and relaxing or resizing it with learned potentials"}, "values": {"refractive_index_at_long_wavelengths": 1.73, "electronic_permittivity": 2.98, "refractive_index_at_589_nm": 1.76, "birefringence_at_long_wavelengths": 0.004, "birefringence_at_589_nm": 0.009, "abbe_number": 27, "onset_of_direct_absorption_at_1_per_μm_eV": 4.12, "onset_above_band_gap_eV": 0.45, "onset_of_direct_absorption_at_10_per_μm_eV": 4.4, "direct_absorption_at_589_nm_per_μm": 0, "efficiency_of_an_ideal_solar_cell_0.5_μm_thick_by_direct_absorption_percent": 0.0}, "ground_state": {"method": "r²SCAN", "program": "dft", "energy_above_hull_meV_per_atom": 0, "magnetic_order": "none"}, "notes_on_the_results": {"notes": ["Every transition is moved up by 0.82 eV, which makes the least direct gap 3.67 eV, as in HSE06. That is also its band gap.", "The transition across r²SCAN's least direct gap, at the zone-boundary point k = (1, 0, 0), is forbidden or nearly so: its Kane energy 2|p|²/m is under 0.01 eV. The first transition at that point whose mean Kane energy is 1 eV or more lies 0.45 eV higher.", "Direct absorption that is under 1 per μm, but can still matter in a thick piece, begins at the least direct gap of 3.67 eV.", "Some polarisation reaches 1 per μm at 4.10 eV, and at 4.57 eV all of them do, a spread of 0.47 eV. The first polarisation lies along b and the last at 32° from a, 90° apart.", "Up to 11 eV, the mean ε₂, smoothed by 0.1 eV, has peaks of 1.3 at 4.6 eV, 5.0 at 7.0 eV and 5.4 at 7.9 eV."]}, "run_times": {"this_property": ["HSE06 single point with band energies (24 atoms, 30 k-points, bands at 4 k-points): 19 s on 16 vCPUs (Intel Xeon).", "r²SCAN single point with independent-particle optics (24 atoms, 63 k-points, 137 bands, k·p interpolation between the k-points): 19 s on 16 vCPUs (AMD EPYC).", "r²SCAN single point with independent-particle optics (24 atoms, 63 k-points, 1 k-point for the optics, 50 empty bands): 5 s on 16 vCPUs (AMD EPYC).", "Together these used 11 vCPU-minutes."]}}